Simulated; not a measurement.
{"formula": "CaSn4", "space_group": "Cmcm", "property": "Mössbauer parameters", "of": {"nucleus": "119Sn"}, "method": {"name": "r²SCAN", "program": "dft", "known_error": "In our tests its isomer shifts missed 27 measured ones by 0.12 mm/s on average, and its splittings were typically a quarter off, and too large for tin(II)."}, "notes": ["The parameters are for atoms at rest. Velocities are for the γ ray of 23.87 keV. The splitting has the sign of eQVzz, for the excited level's tabulated quadrupole moment Q of −132 mb (Stone, IAEA, INDC(NDS)-0833, 2021). A site's number counts its element's sites in the structure's order.", "The isomer shift is against CaSnO₃ or SnO₂, from the density at the nucleus by a straight line that is fitted to the measured shifts of 27 sites. How well it ranks similar crystals hasn't been tested.", "Spin–orbit coupling is left out, which can move the gradients at and beside Sn. In our tests it moved some heavy elements' by next to nothing, and Bi's in Bi₂Se₃ by over half.", "Where the asymmetry is near 1, the signs and Vzz's axis say little.", "The remaining notes are on the crystal's structure and ground state.", "r²SCAN puts grey tin, the reference for Sn, about 0.1 eV per atom too far below white tin, the metal (against the real difference in Mehl et al., arXiv:2010.07168). So a metal's formation energy can be about 0.1 eV too high for each Sn atom, as our fit to measured intermetallics also finds, with a wide scatter. That changes its energy above the hull only where elemental Sn is a competing phase."], "structure": {"cell": {"a": 4.586, "b": 17.36, "c": 6.911}, "sites": [["Ca", "4c", 0, 0.3873, 0.25], ["Sn", "4a", 0, 0, 0], ["Sn", "4c", 0, 0.5874, 0.25], ["Sn", "8f", 0, 0.1952, 0.0391]], "relaxed_in": "r²SCAN", "starting_structure": "a calculated one from the Alexandria database"}, "values": {"sites": {"Sn1": {"isomer_shift_mm_per_s": 2.65, "quadrupole_splitting_mm_per_s": -0.91, "Vzz_1e21_V_per_m2": 10.7, "asymmetry": 0.33, "Vzz_axis": "at 46° to its shortest bond (to Sn)"}, "Sn2": {"isomer_shift_mm_per_s": 2.65, "quadrupole_splitting_mm_per_s": 0.7, "Vzz_1e21_V_per_m2": -7.39, "asymmetry": 0.94, "Vzz_axis": "along c (towards a neighbouring Ca)"}, "Sn3": {"isomer_shift_mm_per_s": 2.38, "quadrupole_splitting_mm_per_s": -0.87, "Vzz_1e21_V_per_m2": 9.19, "asymmetry": 0.96, "Vzz_axis": "at 67° to its shortest bond (to Sn)"}}, "mean_isomer_shift_mm_per_s": 2.52}, "ground_state": {"method": "r²SCAN", "program": "dft", "energy_above_hull_meV_per_atom": 78, "magnetic_order": "none"}, "notes_on_the_results": {"notes": ["By Löwdin's projections, Sn1's valence shell holds 1.61 s and 2.51 p electrons, of which the p orbital along the axis of Vzz holds 0.72 electrons, and the two across it 0.90 each on average; Sn2's valence shell holds 1.61 s and 2.47 p electrons, of which the p orbital along the axis of Vzz holds 0.90 electrons, and the two across it 0.78 each on average; Sn3's valence shell holds 1.51 s and 2.62 p electrons, of which the p orbital along the axis of Vzz holds 0.79 electrons, and the two across it 0.92 each on average. These counts move charge from anions to cations, so they compare only between sites with like neighbours, and to about 0.03 electron. In our tests an imbalance of under 0.2 electron followed the gradient poorly. In a few test crystals an s electron was worth about +3.6 mm/s of shift, and a p electron −0.4."]}, "run_times": {"this_property": ["r²SCAN single point with electric field gradients, 2 runs (10 atoms): 13 s (756 k-points) and 27 s (1,512 k-points) on 16 vCPUs (AMD EPYC).", "r²SCAN single point (10 atoms, 360 k-points): 44 s on 4 vCPUs (AMD EPYC).", "Together these used 14 vCPU-minutes."]}}